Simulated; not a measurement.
{"fragment": "H", "formula": "H", "covered_by": "cymene*, 2 in the cell, or 1.3 a nm²", "abbreviations": {"cymene": "p-cymene, C10H14"}, "face": "Ru(0001)", "about": "Part of a network of reactions for the thermal atomic layer deposition of Ru on itself. The slab was cut from the crystal at rev-vdW-DF2's lattice (a = 2.711, c = 4.276 Å), and is 6.4 Å thick, with its lowest 50% of atoms held. In rev-vdW-DF2's tests of this slab with Cl, CO and an adatom, a finer k-mesh than the energies' moved an energy of adsorption by up to 0.01 eV (0.5%), a wider cell (where the site was the same) by 0.01 eV (0.6%), and more held layers by 0.07 eV (3.3%), where the percentages are of those energies' mean size.", "method": "Plane-wave PAW DFT in our DFT code. rev-vdW-DF2 made the structures and vibrations, from starts that learned potentials proposed, and r²SCAN+rVV10, optB88-vdW and RPBE are single points on those structures. optB88-vdW is close kin to rev-vdW-DF2, so their agreement shows little. RPBE has no dispersion, so it binds large fragments too weakly, to the slab and to each other. A star marks what is adsorbed. Energies are electronic, with no zero-point energy unless they say so. PET-MAD ran with D3 dispersion. The slab is Ru100, with its lowest 50 atoms held, in a cell of 1.59 nm² by 25 Å, with a dipole correction. Its k-mesh is 2×2 shifted for structures and 3×3 shifted for energies, which are extrapolated from a Gaussian smearing of 0.2 eV. Each energy had a search for lower electronic states. rev-vdW-DF2's also tested for a magnet, and the other methods have spin only where it found one. In a bond or a structure the slab's atoms are marked (s) and the layer's (l), and z is from the slab's highest atom under the layer alone. Atoms count as bonded within 1.22 times the sum of their covalent radii plus 0.1 Å, and hollows of different stacking aren't told apart. Wavenumbers are with the slab held still, so by the reduced mass the stretch of a bond to one of its atoms is too low, by up to about half where that atom is much the lighter. The layer is held still too, so the stretch of a heavy atom's bond to one of its light atoms can be several times too low. The layer's copies are spectators, and whatever the equation names is added to them. Every structure has that same count, which stay whole on the slab but are arranged anew, and its energy is taken against the layer alone, as its own search arranged it, which needn't be the lowest way. What is added can squeeze the spectators into the rest of a small cell, which can cost more than on a wide face at this coverage. Only a metal atom that is added, bare or in a complex, may bond to spectators, and not if one of its ligands is their like. Any other bond to one counts as another species, and so as another step. Whether such a layer would form, or last at a process's temperature, isn't tested here.", "the_layer_alone_in_rev-vdW-DF2": {"copies_by_their_bonds": {"C to 1 Ru (×5); H to 1 Ru": 2}}, "known_errors": ["Against 9 binding energies of H, O and small molecules on Ru, Rh and Ir, derived from measurements, the mean absolute error was 0.33 eV (29% of the mean size) in rev-vdW-DF2, 0.49 (43%) in r²SCAN+rVV10, 0.33 (29%) in optB88-vdW and 0.29 (25%) in RPBE. In rev-vdW-DF2, all of them were too strong. RPBE's error is mostly that of NH₃ and two alkanes, which it binds too weakly or not at all. In rev-vdW-DF2, 7 differences between them of over 0.2 eV (0.61 on average) were 25% off, and 100% had the right sign. So rev-vdW-DF2 missed our pass mark (0.2 eV and 25%, with differences under 50% off and 85% right in sign). Trends between faces are barely tested. No measured case had a halogen, a precursor or a large ligand, or was on Mo or a compound.", "That check is of clean faces. Among spectators only two values were checked, water's binding among O on Ru and CO's barrier to burning among O on Rh (with 0.44 of a layer, against the measured 0.5), and the mean absolute error was 0.18 eV (20% of the mean size) in rev-vdW-DF2, 0.33 (37%) in r²SCAN+rVV10, 0.18 (21%) in optB88-vdW and 0.27 (30%) in RPBE. These are too few for a pass.", "A lower arrangement may exist. A fragment that is no step's reactant has seldom had such a start.", "Of 161 random states and tops on covered faces, a search twice as long from another seed found one lower by over 0.1 eV for 29 (18%), by 1.12 eV at most, and only a higher one for 25. It found one for 1 of the 2 that had none.", "In 14 random cases with no spin in the narrower cells, VASP's r²SCAN+rVV10 gave the saddles' heights over their two ends within 0.008 eV of this program's on average (1.0% of their mean size), and 0.04 eV at worst."], "search": "The learned potential PET-MAD relaxed 56 starts, and then 32 changes to the lowest. Another learned potential relaxed the lowest again. DFT relaxed 4 of the proposed structures.", "reaction": "0.5 H2(g) → H*", "its_energy_eV": {"covered": {"rev-vdW-DF2": -0.63, "r²SCAN+rVV10": -0.73, "optB88-vdW": -0.57, "RPBE": -0.47, "range": "0.26 eV, 43% of their mean size (0.16 eV without RPBE)", "signs": "agree"}, "clean": {"rev-vdW-DF2": -0.62, "r²SCAN+rVV10": -0.73, "optB88-vdW": -0.56, "RPBE": -0.47}}, "rise_from_the_clean_face_eV": {"rev-vdW-DF2": -0.01, "r²SCAN+rVV10": 0.0, "optB88-vdW": -0.01, "RPBE": 0.0, "range": "0.01 eV, of values near zero (0.01 eV without RPBE)", "signs": "too near zero to tell"}, "in_rev-vdW-DF2": {"bonded": "H to 3 Ru", "bonded_on_the_clean_face": "H to 3 Ru", "bonds_to_the_slab_Å": {"H1–Ru(s)": [1.89, 1.92, 1.92]}, "bader_charge_e": -0.28, "work_function_eV": {"the_layer_alone": 3.63, "with_it": 3.63}, "wavenumbers_cm-1": "762 813 1080", "to_the_nearest_spectators_Å": ["H1–H(l) 2.79", "H1–H(l) 4.60"], "structure_Å": "H1 0.00 0.00 0.99; Ru(s) 0.00 -1.60 -0.07; Ru(s) -1.36 0.78 -0.07; Ru(s) 1.38 0.80 -0.07; H(l) 2.32 -1.34 1.79; H(l) -4.09 1.34 2.61"}, "notes": ["Some of the clean face's values are from a cell of another width."], "run_times": ["a search for a fragment's layers with the learned potential PET-MAD (244 atoms): 3,726 s on 16 vCPUs (AMD EPYC).", "anneals by molecular dynamics, and relaxations with a learned potential, and not DFT (148 atoms): 156 s on one shared H100.", "relaxations with a learned potential, and not DFT, 2 runs (148 to 149 atoms): 2 s each on one shared H100.", "rev-vdW-DF2 relaxation of a slab in our DFT code, 8 runs (148 to 149 atoms): 346 to 964 s each on 16 vCPUs (AMD EPYC).", "rev-vdW-DF2 single point on a slab in our DFT code, with a search for lower electronic states, 3 runs (148 to 149 atoms): 169 to 1,056 s each on 16 vCPUs (AMD EPYC, Intel Xeon).", "a search for a fragment's poses with the learned potential PET-MAD (101 atoms): 45 s on 16 vCPUs (AMD EPYC).", "a search for a fragment's poses among spectators with the learned potential PET-MAD (149 atoms): 339 s on 16 vCPUs (AMD EPYC).", "r²SCAN+rVV10 single point on a slab in our DFT code, with a search for lower electronic states, 2 runs (148 to 149 atoms): 504 to 1,200 s each on 16 vCPUs (AMD EPYC, Intel Xeon).", "optB88-vdW single point on a slab in our DFT code, with a search for lower electronic states, 2 runs (148 to 149 atoms): 103 to 418 s each on 16 vCPUs (AMD EPYC, Intel Xeon).", "RPBE single point on a slab in our DFT code, with a search for lower electronic states, 2 runs (148 to 149 atoms): 88 to 192 s each on 16 vCPUs (AMD EPYC, Intel Xeon).", "rev-vdW-DF2 force constants of an adsorbate by finite differences in our DFT code (149 atoms): 259 s on 16 vCPUs (Intel Xeon)."]}